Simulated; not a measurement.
{"formula": "Nb2Ir2GaSb", "space_group": "I-42d", "property": "self-trapping of a carrier as a small polaron", "of": {"carrier": "electron"}, "method": {"name": "r²SCAN supercell at one k-point, searched from several distortions in PBEsol, with the carrier's self-interaction avoided by taking its energy from an orbital of the distorted, neutral cell and its forces from a run with a twentieth of it", "program": "VASP 6.6.1, with our DFT code for the permittivities", "known_error": "In 34 cases in oxides and halides, of which only three were free holes, it agreed with measurement on whether a carrier traps itself."}, "notes": ["A starting distortion around a single atom was calculated for Nb and Ir, and for no other element.", "The values leave out spin–orbit coupling.", "The remaining notes are on the crystal's structure and ground state.", "In an intermetallic compound, boride, carbide or silicide of a transition metal, the gap in r²SCAN can be too wide as well as too narrow."], "values": {"trapping_energy_eV": 0.0}, "structure": {"cell": {"a": 6.107, "c": 12.198}, "sites": [["Nb", "8c", 0, 0, 0.2445], ["Ir", "8d", 0.2458, 0.25, 0.125], ["Ga", "4a", 0, 0, 0], ["Sb", "4b", 0, 0, 0.5]], "relaxed_in": "r²SCAN", "starting_structure": "a calculated one from the Open Quantum Materials Database"}, "ground_state": {"method": "r²SCAN", "program": "our DFT code", "energy_above_hull_meV_per_atom": 0, "magnetic_order": "none"}, "notes_on_the_results": {"notes": ["The supercell has 60 atoms, and its images lie 11.4 Å apart. In that cell, at one mean-value k-point, away from Γ, VASP relaxed two starting distortions with PBEsol, in which none bound the electron, and then the likeliest of them with r²SCAN. In r²SCAN, at that k-point, the undistorted cell's lowest empty orbital is 87% on Nb and 10% on Ir, counting only what lies within spheres about the atoms, which would miss much of it if it is s-like.", "No self-trapped electron was found. From the likeliest starting structure it spread too far to count as localised in both functionals, even when the forces that it exerts on the atoms were artificially increased. So the trapping energy is given as 0. A large polaron, wider than the cell, isn't ruled out."]}, "run_times": {"this_property": ["Our DFT code, r²SCAN single point (12 atoms, 36 k-points): 15 s on 4 vCPUs (Intel Xeon).", "Our DFT code, r²SCAN DFPT permittivity and Born charges with their ground state (12 atoms, 32 k-points): 17 min on 4 vCPUs (Intel Xeon).", "Our DFT code, r²SCAN DFPT Γ-point phonons with their ground state (12 atoms, 32 k-points): 15 min on 16 vCPUs (Intel Xeon)."]}}